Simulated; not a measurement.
{"material": "Ta₂Si on GaN(000-1)", "family": "contacts to nitride semiconductors", "design": {"semiconductor": "GaN", "face": "(000-1)", "contact": "Ta2Si"}, "name": "Ta₂Si on GaN(000-1)", "semiconductor": "GaN", "semiconductor_face": "(000-1)", "contact": "Ta2Si", "contact_structure": "CuAl₂ type", "contact_space_group": "I4/mcm", "spin": "none, so any magnetic order is left out", "terminating_element": null, "segregated_element": null, "method": "Periodic cells of alternating semiconductor and contact, each with two interfaces and its own orientation of the contact, which takes the strain. The learned potential PET-MAD chose each cell's endings and arrangement. Our DFT code then relaxed all but the semiconductor's middle in r²SCAN (PAW, 480 eV). A barrier joins r²SCAN's Fermi level to the bulk's HSE06 band edges through the electrostatic potential in that middle, with spin–orbit coupling in the valence edge. It is the named face's, and the interface energy is the mean of that face's and the opposite one's. The interface energy is against the bulk semiconductor and the strained contact, whose strain energy is the learned potential's, at the chemical potentials given, which are in the middle of any range that is left free, and against the pure element for any added atoms. That with no reservoir has each cell at the potentials that favour it least, of those that the two crystals allow. A relaxation has settled once its forces are under 0.12 eV/Å and the next step promises under 0.03 eV, or once they are under 0.35 eV/Å and two steps have gained under 0.03 eV.", "check_against_measurements": {"summary": "This method failed its comparison with measurements on such contacts. Against published electron barriers of 13 contacts on GaN and AlN, it was 1.16 eV off (root mean square), though studies of n-type and p-type layers differ by more than that among themselves. Within one study, the difference between two contacts was 1.00 eV off, which is worse than the 0.42 eV of predicting none. AlGaN₂, BN, most compounds and interface energies are unchecked. That comparison came before the search was made to favour stoichiometric faces, and a rerun of most of its cases was still worse than predicting none. The calculated gaps of GaN and AlN are 3.15 and 5.61 eV, against a measured 3.43 (Liu et al., MRS Proceedings) and 6.02 (Physical Review B 82, 075208, 2010). So these values are this method's, and aren't known to be a real contact's.", "properties": {}}, "notes": ["with one cell, the barrier is that of the arrangement found, and another search could give a different one", "on this polar face the barrier is rough, as the potential's slope in the semiconductor's middle is followed in a straight line to the face", "every interface is clean and at 0 K; the search lets the outer 3 to 4 Å of each crystal mix, which for a reactive metal can take up most or all of the contact, as that may be only 11 Å thick", "the search is short and can miss the lowest arrangement, and the barriers have no image lowering or band bending", "the k-mesh is shifted to leave out the zone's centre, so states at a band's very edge aren't sampled; a negative barrier means that the Fermi level lies in the band, and its size is rough", "VASP supplied the band edges' small steps from the k-mesh to the true extrema, and the spin–orbit shift", "in choosing the cells, any more or less N than a stoichiometric face has was priced at whichever end of the semiconductor's range of chemical potentials favours it least", "the search could add or remove outer atoms, so the element that meets the contact needn't be the one that usually ends this face"], "caution": "Some of these results are doubtful; see the notes after them.", "electron_barrier_eV": 0.12, "hole_barrier_eV": 3.03, "hse06_band_gap_eV": 3.15, "interface_energy_J_per_m2": 1.85, "interface_energy_with_no_reservoir_J_per_m2": 2.8, "values_are": "means over the cells", "cells_without_a_result": 0, "barrier_standard_error_eV": 0.27, "barrier_standard_error_is": "from the 0.27 eV by which such a contact's cells usually scatter", "chemical_potentials_against_the_elements_eV": {"Ga": -0.65, "N": -0.65, "Ta": -0.46, "Si": -0.92}, "cells": [{"contact_face": "(110)", "contact_strains_percent": [-3.2, -3.6], "area_angstrom2": 61.6, "formula": "Ga56N63Si19Ta44", "electron_barrier_eV": 0.12, "hole_barrier_eV": 3.03, "interface_energy_J_per_m2": 1.85, "rough_electron_barrier_at_the_opposite_face_eV": 1.17, "depth_of_the_deepest_atom_whose_bonding_differs_from_the_bulks_angstrom": 5.2, "k_mesh": [4, 4, 1], "largest_force_eV_per_angstrom": 0.109, "relaxation_settled": true, "thickest_mixed_layer_angstrom": 0.9, "contact_atoms": 63, "contact_atoms_over_3.6_angstrom_from_the_semiconductors": 42, "structure_from_the_learned_potential": {"lattice_angstrom": [[6.377, 5.523, 0.0], [-7.971, 2.761, 0.0], [-1.702, -2.236, 38.356]], "species": ["Ta", "Ta", "Ta", "Ta", "Ta", "Ta", "Ta", "N", "Ta", "N", "N", "Ta", "Ta", "Ta", "N", "N", "N", "N", "Ga", "N", "N", "N", "Ga", "Ga", "Ga", "Ga", "N", "N", "N", "N", "Ga", "Ga", "Ga", "Ga", "Ga", "Ga", "Ga", "Ga", "Ga", "N", "N", "N", "N", "N", "N", "N", "Ga", "Ga", "Ga", "Ga", "Ga", "Ga", "Ga", "N", "N", "N", "N", "N", "N", "N", "Ga", "Ga", "Ga", "Ga", "Ga", "Ga", "Ga", "N", "N", "N", "N", "N", "N", "N", "Ga", "Ga", "Ga", "Ga", "Ga", "Ga", "Ga", "N", "N", "N", "N", "N", "N", "N", "Ga", "Ga", "Ga", "Ga", "Ga", "Ga", "Ga", "N", "N", "N", "N", "N", "N", "N", "Ga", "Ga", "Ga", "Ga", "Ga", "Ga", "Ga", "N", "N", "N", "N", "N", "N", "N", "Ga", "Ga", "Ga", "Ga", "Ga", "Ga", "Ga", "N", "N", "N", "N", "N", "N", "N", "Si", "Ta", "Ta", "Ta", "Ta", "Ta", "Ta", "Ta", "Ta", "Ta", "Si", "Si", "Si", "Si", "Si", "Si", "Ta", "Ta", "Ta", "Ta", "Ta", "Ta", "Ta", "Ta", "Ta", "Ta", "Ta", "Ta", "Si", "Si", "Si", "Si", "Si", "Si", "Ta", "Ta", "Ta", "Ta", "Ta", "Ta", "Ta", "Ta", "Ta", "Ta", "Ta", "Ta", "Si", "Si", "Si", "Si", "Si", "Si"], "cartesian_positions_angstrom": [[-0.634, 6.378, -13.512], [2.535, 2.679, -13.565], [-2.244, 1.755, -13.554], [-0.406, 3.715, -12.246], [-5.01, 2.806, -12.035], [2.351, 5.379, -11.955], [-0.118, 0.378, -11.8], [3.26, 3.57, -11.78], [-2.854, 5.402, -11.638], [4.267, 6.144, -11.691], [0.825, 4.347, -10.802], [-0.122, 6.351, -10.666], [1.992, 2.407, -10.72], [-2.563, 2.368, -10.722], [1.974, 6.833, -10.421], [-3.961, 4.095, -10.454], [-2.173, 6.722, -10.335], [-6.545, 3.067, -10.406], [-0.124, 3.856, -9.012], [-1.814, 2.896, -8.943], [-0.161, 5.714, -8.44], [1.414, 2.671, -8.786], [-2.002, 6.641, -8.377], [-3.501, 3.898, -8.47], [-6.56, 3.515, -8.404], [1.628, 6.534, -8.327], [-3.374, 5.567, -7.559], [3.087, 5.586, -7.532], [-0.159, 0.095, -7.552], [-4.891, 2.829, -7.625], [2.72, 3.593, -7.586], [-1.691, 1.378, -7.624], [-4.807, 2.811, -5.609], [-3.196, 5.496, -5.554], [-1.616, 2.688, -5.586], [-0.006, 5.497, -5.308], [0.003, 0.017, -5.55], [1.644, 2.815, -5.554], [3.177, 5.54, -5.499], [-6.386, 3.706, -4.912], [3.256, 3.717, -4.819], [-3.2, 3.664, -4.912], [-1.593, 6.435, -4.959], [-1.59, 0.858, -4.821], [-0.016, 3.662, -4.903], [1.566, 6.474, -4.934], [-6.377, 3.682, -2.917], [3.188, 3.682, -2.917], [-3.188, 3.682, -2.917], [-1.594, 6.443, -2.917], [-1.594, 0.92, -2.917], [0.0, 3.682, -2.917], [1.594, 6.443, -2.917], [-4.783, 2.761, -2.277], [-3.188, 5.522, -2.277], [-1.594, 2.761, -2.277], [0.0, 5.522, -2.277], [0.0, 0.0, -2.277], [1.594, 2.761, -2.277], [3.188, 5.522, -2.277], [-4.783, 2.761, -0.32], [-3.188, 5.522, -0.32], [-1.594, 2.761, -0.32], [0.0, 5.522, -0.32], [0.0, 0.0, -0.32], [1.594, 2.761, -0.32], [3.188, 5.522, -0.32], [-6.377, 3.682, 0.32], [3.188, 3.682, 0.32], [-3.188, 3.682, 0.32], [-1.594, 6.443, 0.32], [-1.594, 0.92, 0.32], [0.0, 3.682, 0.32], [1.594, 6.443, 0.32], [-6.377, 3.682, 2.277], [3.188, 3.682, 2.277], [-3.188, 3.682, 2.277], [-1.594, 6.443, 2.277], [-1.594, 0.92, 2.277], [0.0, 3.682, 2.277], [1.594, 6.443, 2.277], [-4.783, 2.761, 2.917], [-3.188, 5.522, 2.917], [-1.594, 2.761, 2.917], [0.0, 5.522, 2.917], [0.0, 0.0, 2.917], [1.594, 2.761, 2.917], [3.188, 5.522, 2.917], [-4.782, 2.766, 4.855], [-3.196, 5.528, 4.864], [-1.592, 2.764, 4.857], [0.003, 5.517, 4.864], [0.008, 0.008, 4.864], [1.595, 2.765, 4.856], [3.188, 5.525, 4.857], [-6.364, 3.694, 5.527], [3.174, 3.69, 5.528], [-3.188, 3.68, 5.51], [-1.594, 6.444, 5.495], [-1.598, 0.924, 5.507], [0.003, 3.67, 5.528], [1.597, 6.45, 5.511], [-1.594, 6.444, 7.422], [-1.601, 0.934, 7.436], [-3.197, 3.674, 7.439], [1.606, 6.453, 7.442], [-6.348, 3.715, 7.467], [0.014, 3.651, 7.469], [3.15, 3.692, 7.469], [0.012, 0.023, 8.034], [-3.213, 5.522, 8.045], [0.015, 5.509, 8.046], [-1.61, 2.768, 8.134], [3.195, 5.538, 8.137], [-4.778, 2.755, 8.156], [1.593, 2.762, 8.24], [0.048, 0.053, 9.929], [-3.255, 5.53, 9.944], [0.028, 5.478, 9.946], [-1.644, 2.772, 10.066], [3.222, 5.566, 10.07], [-4.765, 2.726, 10.099], [1.592, 2.761, 10.26], [-1.59, 6.445, 10.394], [-1.515, 0.929, 10.724], [1.567, 6.387, 10.762], [-3.217, 3.746, 10.774], [-0.07, 3.708, 10.784], [3.226, 3.736, 10.785], [-6.366, 3.618, 10.822], [-1.704, 6.494, 12.113], [-0.876, 0.883, 12.74], [1.258, 5.843, 12.776], [-0.69, 3.759, 12.784], [-3.462, 4.308, 12.799], [3.604, 4.27, 12.794], [-6.101, 3.01, 12.849], [-3.176, 1.828, 14.149], [1.638, 2.752, 14.18], [-1.546, 6.425, 14.493], [-0.77, 2.294, 15.047], [4.777, 5.498, 15.074], [-4.751, 3.671, 15.076], [0.083, 4.603, 15.098], [-3.949, 5.927, 15.099], [0.834, 6.934, 15.101], [-2.345, 4.101, 15.946], [-7.157, 3.246, 15.947], [2.433, 5.053, 15.951], [-2.854, 6.882, 17.319], [-4.444, 2.281, 17.306], [0.34, 3.192, 17.312], [-5.056, 5.065, 17.306], [-0.272, 5.986, 17.316], [-1.872, 1.388, 17.294], [2.419, 5.052, 18.731], [-7.146, 3.209, 18.732], [-2.361, 4.138, 18.732], [4.81, 5.516, 19.544], [-4.754, 3.671, 19.552], [0.027, 4.594, 19.555], [-3.956, 5.973, 19.556], [0.828, 6.893, 19.555], [-0.771, 2.294, 19.544], [-1.566, 6.439, 20.37], [-3.158, 1.833, 20.355], [1.622, 2.751, 20.348], [-0.462, 0.904, 21.771], [-3.647, 4.576, 21.799], [1.12, 5.496, 21.802], [3.725, 4.618, 21.798], [-5.852, 2.745, 21.812], [-1.064, 3.688, 21.81], [-3.14, 1.812, 23.107], [1.622, 2.76, 23.096], [-1.537, 6.426, 23.16], [-0.751, 2.293, 24.032], [-3.964, 5.951, 24.004], [0.855, 6.906, 24.069], [4.826, 5.48, 24.032], [-4.739, 3.684, 24.036], [0.042, 4.597, 24.078]]}, "structure_relaxed_in_r2scan": {"lattice_angstrom": [[6.377, 5.523, 0.0], [-7.971, 2.761, 0.0], [-1.692, -2.248, 38.269]], "species": ["Ta", "Ta", "Ta", "Ta", "Ta", "Ta", "Ta", "N", "Ta", "N", "N", "Ta", "Ta", "Ta", "N", "N", "N", "N", "Ga", "N", "N", "N", "Ga", "Ga", "Ga", "Ga", "N", "N", "N", "N", "Ga", "Ga", "Ga", "Ga", "Ga", "Ga", "Ga", "Ga", "Ga", "N", "N", "N", "N", "N", "N", "N", "Ga", "Ga", "Ga", "Ga", "Ga", "Ga", "Ga", "N", "N", "N", "N", "N", "N", "N", "Ga", "Ga", "Ga", "Ga", "Ga", "Ga", "Ga", "N", "N", "N", "N", "N", "N", "N", "Ga", "Ga", "Ga", "Ga", "Ga", "Ga", "Ga", "N", "N", "N", "N", "N", "N", "N", "Ga", "Ga", "Ga", "Ga", "Ga", "Ga", "Ga", "N", "N", "N", "N", "N", "N", "N", "Ga", "Ga", "Ga", "Ga", "Ga", "Ga", "Ga", "N", "N", "N", "N", "N", "N", "N", "Ga", "Ga", "Ga", "Ga", "Ga", "Ga", "Ga", "N", "N", "N", "N", "N", "N", "N", "Si", "Ta", "Ta", "Ta", "Ta", "Ta", "Ta", "Ta", "Ta", "Ta", "Si", "Si", "Si", "Si", "Si", "Si", "Ta", "Ta", "Ta", "Ta", "Ta", "Ta", "Ta", "Ta", "Ta", "Ta", "Ta", "Ta", "Si", "Si", "Si", "Si", "Si", "Si", "Ta", "Ta", "Ta", "Ta", "Ta", "Ta", "Ta", "Ta", "Ta", "Ta", "Ta", "Ta", "Si", "Si", "Si", "Si", "Si", "Si"], "cartesian_positions_angstrom": [[-0.653, 6.381, -13.381], [2.565, 2.69, -13.417], [-2.255, 1.71, -13.414], [-0.422, 3.641, -12.091], [-5.036, 2.779, -11.905], [2.322, 5.336, -11.829], [-0.195, 0.278, -11.615], [3.236, 3.555, -11.56], [-2.878, 5.332, -11.578], [4.2, 6.098, -11.563], [0.759, 4.358, -10.579], [-0.175, 6.3, -10.621], [1.881, 2.407, -10.626], [-2.547, 2.355, -10.618], [1.928, 6.762, -10.31], [-3.921, 4.005, -10.38], [-2.166, 6.76, -10.25], [-6.566, 3.084, -10.29], [-0.084, 3.848, -8.709], [-1.778, 2.911, -8.845], [-0.147, 5.595, -7.79], [1.445, 2.641, -8.672], [-1.969, 6.626, -8.263], [-3.466, 3.874, -8.379], [-6.531, 3.498, -8.304], [1.609, 6.505, -8.237], [-3.368, 5.563, -7.503], [3.122, 5.58, -7.491], [-0.149, 0.09, -7.48], [-4.868, 2.808, -7.563], [2.771, 3.598, -7.539], [-1.683, 1.342, -7.582], [-4.801, 2.79, -5.562], [-3.183, 5.505, -5.5], [-1.59, 2.699, -5.556], [-0.025, 5.497, -5.645], [0.002, 0.005, -5.494], [1.631, 2.834, -5.531], [3.163, 5.545, -5.463], [-6.382, 3.711, -4.888], [3.262, 3.72, -4.79], [-3.194, 3.666, -4.887], [-1.573, 6.428, -4.926], [-1.595, 0.861, -4.796], [-0.018, 3.697, -4.888], [1.543, 6.456, -4.923], [-6.377, 3.682, -2.917], [3.188, 3.682, -2.917], [-3.188, 3.682, -2.917], [-1.594, 6.443, -2.917], [-1.594, 0.92, -2.917], [0.0, 3.682, -2.917], [1.594, 6.443, -2.917], [-4.783, 2.761, -2.277], [-3.188, 5.522, -2.277], [-1.594, 2.761, -2.277], [0.0, 5.522, -2.277], [0.0, 0.0, -2.277], [1.594, 2.761, -2.277], [3.188, 5.522, -2.277], [-4.783, 2.761, -0.32], [-3.188, 5.522, -0.32], [-1.594, 2.761, -0.32], [0.0, 5.522, -0.32], [0.0, 0.0, -0.32], [1.594, 2.761, -0.32], [3.188, 5.522, -0.32], [-6.377, 3.682, 0.32], [3.188, 3.682, 0.32], [-3.188, 3.682, 0.32], [-1.594, 6.443, 0.32], [-1.594, 0.92, 0.32], [0.0, 3.682, 0.32], [1.594, 6.443, 0.32], [-6.377, 3.682, 2.277], [3.188, 3.682, 2.277], [-3.188, 3.682, 2.277], [-1.594, 6.443, 2.277], [-1.594, 0.92, 2.277], [0.0, 3.682, 2.277], [1.594, 6.443, 2.277], [-4.783, 2.761, 2.917], [-3.188, 5.522, 2.917], [-1.594, 2.761, 2.917], [0.0, 5.522, 2.917], [0.0, 0.0, 2.917], [1.594, 2.761, 2.917], [3.188, 5.522, 2.917], [-4.782, 2.764, 4.86], [-3.197, 5.528, 4.87], [-1.595, 2.763, 4.862], [0.001, 5.517, 4.87], [0.006, 0.008, 4.871], [1.594, 2.764, 4.861], [3.187, 5.526, 4.862], [-6.364, 3.692, 5.52], [3.175, 3.691, 5.52], [-3.19, 3.68, 5.506], [-1.595, 6.445, 5.494], [-1.599, 0.926, 5.507], [0.001, 3.671, 5.519], [1.597, 6.45, 5.506], [-1.597, 6.445, 7.435], [-1.603, 0.937, 7.452], [-3.199, 3.676, 7.449], [1.606, 6.453, 7.45], [-6.348, 3.711, 7.473], [0.011, 3.651, 7.472], [3.151, 3.696, 7.474], [0.011, 0.024, 8.027], [-3.214, 5.526, 8.035], [0.014, 5.508, 8.034], [-1.609, 2.773, 8.127], [3.191, 5.539, 8.13], [-4.777, 2.754, 8.147], [1.593, 2.763, 8.21], [0.047, 0.062, 9.943], [-3.265, 5.534, 9.957], [0.025, 5.477, 9.95], [-1.658, 2.779, 10.086], [3.206, 5.566, 10.093], [-4.763, 2.731, 10.124], [1.603, 2.756, 10.256], [-1.589, 6.441, 10.376], [-1.53, 0.939, 10.7], [1.547, 6.383, 10.764], [-3.222, 3.761, 10.767], [-0.064, 3.702, 10.766], [3.222, 3.743, 10.775], [-6.358, 3.623, 10.8], [-1.726, 6.558, 12.104], [-0.906, 0.845, 12.74], [1.198, 5.833, 12.803], [-0.658, 3.74, 12.779], [-3.488, 4.291, 12.85], [3.647, 4.26, 12.832], [-6.072, 3.01, 12.892], [-3.18, 1.796, 14.18], [1.638, 2.735, 14.191], [-1.533, 6.387, 14.484], [-0.767, 2.268, 15.043], [4.79, 5.478, 15.094], [-4.748, 3.648, 15.099], [0.096, 4.572, 15.115], [-3.953, 5.916, 15.131], [0.848, 6.906, 15.134], [-2.333, 4.073, 15.929], [-7.156, 3.231, 15.94], [2.438, 5.031, 15.957], [-2.875, 6.876, 17.351], [-4.468, 2.283, 17.364], [0.295, 3.192, 17.356], [-5.036, 5.02, 17.337], [-0.246, 5.954, 17.33], [-1.826, 1.346, 17.334], [2.413, 5.041, 18.795], [-7.151, 3.188, 18.783], [-2.368, 4.121, 18.779], [4.807, 5.498, 19.592], [-4.763, 3.656, 19.599], [0.02, 4.58, 19.592], [-3.966, 5.958, 19.585], [0.818, 6.875, 19.592], [-0.776, 2.277, 19.581], [-1.578, 6.415, 20.398], [-3.165, 1.821, 20.389], [1.619, 2.734, 20.377], [-0.475, 0.917, 21.826], [-3.68, 4.582, 21.822], [1.093, 5.47, 21.84], [3.761, 4.602, 21.851], [-5.826, 2.694, 21.859], [-1.053, 3.653, 21.842], [-3.115, 1.781, 23.187], [1.617, 2.715, 23.153], [-1.51, 6.41, 23.217], [-0.751, 2.266, 24.103], [-3.962, 5.927, 24.05], [0.888, 6.879, 24.134], [4.846, 5.435, 24.101], [-4.725, 3.666, 24.065], [0.044, 4.574, 24.113]]}}], "notes_on_the_results": {"notes": ["in cell 1 the two interfaces together hold much more N than the semiconductor's formula gives, as the search could add and remove atoms; a real contact with less N to draw on could have another barrier", "at electron barriers under 0.29 eV the Fermi level is inside r²SCAN's own conduction band, whose electrons may hold the barrier up", "the search could add or remove atoms at the chemical potentials given, as if from a reservoir, and the interface energy includes what that gained; had the two crystals been their only source, with pure elements left over, the same cells would give 2.80 J/m², or less if those elements reacted in turn"]}, "run_times": ["structure search with the learned potential PET-MAD (182 atoms): 905 s on 16 vCPUs (AMD EPYC).", "r²SCAN relaxation in our DFT code (182 atoms): 284 s on 16 vCPUs (AMD EPYC).", "r²SCAN single point in our DFT code (182 atoms): 1,683 s on 16 vCPUs (AMD EPYC)."]}